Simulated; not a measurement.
{"formula": "LaMg11Pd", "space_group": "C2/m", "property": "plasma frequency and Fermi velocity", "method": {"name": "r²SCAN", "program": "The DFT code and BoltzTraP2 26.3.1", "known_error": "In our tests on 28 metals, its plasma frequencies missed the measured ones by 13% in the median and were mostly too high, most of all in the magnets Fe and FeSn, at 1.7 and 2.6 times the measured."}, "notes": ["BoltzTraP2 interpolated the bands from 4365 irreducible k-points. The sums over the Fermi surface are at 300 K, without spin–orbit coupling. The plasma frequency is Drude's, unscreened. All electrons are taken to have one mean free path λ, which isn't calculated. Correlations that make electrons heavier are left out."], "structure": {"cell": {"a": 5.679, "b": 14.441, "c": 7.689, "beta": 110.2}, "sites": [["La", "2a", 0, 0, 0], ["Mg", "2c", 0, 0, 0.5], ["Mg", "4e", 0.25, 0.25, 0], ["Mg", "8j", 0.0973, 0.3965, 0.224], ["Mg", "8j", 0.1883, 0.1701, 0.3609], ["Pd", "2d", 0, 0.5, 0.5]], "relaxed_in": "r²SCAN", "starting_structure": "a calculated one from the Alexandria database"}, "values": {"plasma_frequency_eV": 3.85, "rms_fermi_velocity_1e5_m_per_s": 5.28, "resistivity_times_mean_free_path_1e-16_ohm_m2": 19.1, "lowest_plasma_frequency_eV": 3.36, "highest_plasma_frequency_eV": 4.37, "resistivity_times_mean_free_path_along_best_axis_1e-16_ohm_m2": 16.4, "resistivity_times_mean_free_path_along_worst_axis_1e-16_ohm_m2": 22.3}, "ground_state": {"method": "r²SCAN", "program": "dft", "energy_above_hull_meV_per_atom": 14, "magnetic_order": "none"}, "notes_on_the_results": {"notes": ["The plasma frequency is 4.37 eV at 4° from a, 3.75 at 4° from the normal to the ab plane and 3.36 along b, with a root mean square of 3.85. On their own k-mesh, these sums have 0.46 states per eV and atom at the Fermi level.", "The resistivity times λ is 16.4 × 10⁻¹⁶ Ω m² at 7° from a, 19.6 at 7° from the normal to the ab plane and 22.3 along b, with a harmonic mean of 19.1."]}, "run_times": {"this_property": ["r²SCAN single point with band energies, 11 runs (13 atoms, 192 k-points): from 15 s (bands at 97 k-points) to 71 s (bands at 1,645 k-points) on 16 vCPUs (AMD EPYC), summing to 6.5 min.", "BoltzTraP2, band interpolation and Boltzmann transport, 4 runs (13 atoms): from 3 s (7 bands, 97 irreducible k-points) to 13 s (8 bands, 1,645 irreducible k-points) on 4 vCPUs (Intel Xeon), summing to 26 s.", "BoltzTraP2, band interpolation and Boltzmann transport (13 atoms, 8 bands, 4,365 irreducible k-points): 48 s on 32 vCPUs (Intel Xeon).", "Together these used 2.2 vCPU-hours."]}}